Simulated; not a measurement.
{"formula": "VW", "space_group": "P2_1/m", "property": "Bader charges", "method": {"name": "r²SCAN, with Bader's analysis of the density", "program": "our DFT code", "known_error": "In our tests on over 100 crystals, our DFT code's and VASP's mean charges of an element differed by 0.01 e in the median, and by about 0.3 e at most, in perchlorates, where our DFT code's match a calculation with all the electrons."}, "notes": ["A Bader charge is not an oxidation state: in a salt it's usually smaller, and in an alloy it also counts how the atoms share the space.", "Our own script averages the atoms' charges, and gives any maximum of the density on a bond between two like atoms of a non-metal or metalloid to those atoms.", "Electrons between the atoms, as in an electride, count as an atom's unless the density has a maximum there.", "The values leave out spin–orbit coupling."], "structure": {"cell": {"a": 2.705, "b": 4.345, "c": 5.046, "beta": 100.66}, "sites": [["V", "2e", 0.1259, 0.25, 0.3785], ["W", "2e", 0.6235, 0.25, 0.8706]], "relaxed_in": "r²SCAN", "starting_structure": "a calculated one from the Alexandria database"}, "values": {"mean_charges_e": {"V": 0.64, "W": -0.64}, "mean_basin_volumes_Å3": {"V": 11.0, "W": 18.1}}, "ground_state": {"method": "r²SCAN", "program": "our DFT code", "energy_above_hull_meV_per_atom": 10, "magnetic_order": "none"}, "notes_on_the_results": {"notes": ["The remaining notes are on the crystal's structure and ground state.", "The crystal lies 10 meV per atom above another structure of this formula, one from OQMD in space group Imma."]}, "run_times": {"this_property": ["Our DFT code, r²SCAN single point with Bader charges (4 atoms, 3,456 k-points): 20 s on 16 vCPUs (Intel Xeon)."]}}